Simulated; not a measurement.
{"formula": "CoRuRh2", "space_group": "P4/mmm", "property": "orbital make-up of the electronic states", "method": {"name": "r²SCAN, with Löwdin's projections of the states", "program": "our DFT code", "known_error": "In our tests on 61 crystals, our DFT code and VASP agreed within 0.05 eV on a centre and 1 point on a share nine times in ten, but another choice of orbitals often changes a share by 10 to 60% of itself, and typically moves a centre by 0.1 eV, or by 0.3 for an early metal's d and 0.7 for a metal's p."}, "notes": ["Our DFT code projects the states on free atoms' orbitals, made orthogonal by Löwdin's method, and our own script averages over energy, so counts and shares are approximate.", "A shell's centre is the mean energy of the middle 80% of its filled states, over all its element's atoms, and its marks are the means around their 10% and 90% points. Its count includes its share of the bonds, so a formally empty shell has one too.", "Energies are from the Fermi level, and states are counted down to −12 eV. A shell may have gaps between its marks, so its centre is a mean and needn't be a level. Weight in a distant band can pull a mark far out, and the centre too.", "Densities of states are of both spins, and are converged to about 5%, except beside narrow peaks and in dips. Those at the Fermi level are averaged over about 0.1 eV, so beside a steep edge they take in its tail.", "The rest of the states lies in shells that aren't named, such as most elements' outer s, or in no orbital, as between the atoms. Most metals' empty p shells aren't projected on, so their neighbours' counts and shares take in part of that weight.", "The remaining notes are on the crystal's structure and ground state.", "r²SCAN puts the magnetic metals Cr, Fe and Co too low in energy beside many of their compounds, so one that has been made can seem unstable, most of all where that element is among its competing phases.", "r²SCAN can give a metal moments that are too large, or that the real one lacks, and can choose the wrong order."], "structure": {"cell": {"a": 2.676, "c": 7.341}, "sites": [["Co", "1a", 0, 0, 0], ["Ru", "1b", 0, 0, 0.5], ["Rh", "2h", 0.5, 0.5, 0.244]], "relaxed_in": "r²SCAN", "starting_structure": "a calculated one from the Alexandria database"}, "values": {"filled_shells": {"Co 3d": {"electrons_per_atom": 7.6, "centre_eV": -3.01, "lower_mark_eV": -5.1, "upper_mark_eV": -0.8}, "Ru 4d": {"electrons_per_atom": 7.1, "centre_eV": -3.17, "lower_mark_eV": -5.7, "upper_mark_eV": -0.6}, "Rh 4d": {"electrons_per_atom": 8.2, "centre_eV": -3.18, "lower_mark_eV": -5.5, "upper_mark_eV": -0.8}}, "states_at_the_fermi_level_per_eV_per_atom": 0.88, "mean_states_per_eV_per_atom_in_ranges_from_the_fermi_level": {"−1.5 to 0 eV": 1.21, "−0.3 to 0 eV": 0.92, "0 to 0.3 eV": 0.86, "0 to 1.5 eV": 1.2}, "shares_at_the_fermi_level_percent": {"Rh 4d": 38, "Ru 4d": 29, "Co 3d": 27, "the rest": 7}, "states_at_the_fermi_level_per_eV_per_atom_of_its_element": {"Co 3d": 0.94, "Ru 4d": 1.01, "Rh 4d": 0.66}}, "ground_state": {"method": "r²SCAN", "program": "our DFT code", "energy_above_hull_meV_per_atom": 67, "magnetic_order": "ferromagnetic"}, "notes_on_the_results": {"notes": ["Within 1.5 eV of the Fermi level the density of states, per eV and atom and averaged over about 0.1 eV, is highest (1.60) at +0.95 eV. Within 1.5 eV of the Fermi level it is lowest (0.49) at the upper end of that range."]}, "run_times": {"this_property": ["Our DFT code, r²SCAN single point with density of states (4 atoms, 845 k-points, 5,184-point k-mesh for the density of states, spin-polarised): 1.9 min on 4 vCPUs (Intel Xeon)."]}}